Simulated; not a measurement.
{"formula": "Ga23O27N5", "space_group": "P1", "property": "relaxed structure and formation energy", "method": {"name": "r²SCAN", "program": "dft", "known_error": "On oxides and halides in our tests, it missed measured formation enthalpies by 0.07 eV per atom and volumes by 1% on average. Its competing phases and elements may have used any of our builds. Put on one zero, their energies agreed within 0.13 meV per atom in nine of ten, but about one magnetic run in fifty ended in another state."}, "notes": ["A learned potential took the relaxation's first steps, and DFT finished it. No distortion of lower symmetry was looked for, except any that an order of spins or orbitals brings, so the crystal may be unstable against one.", "The hull is built from a list of measured and predicted phases of these elements, in the same method. Most of those were relaxed by a learned potential and then loosely by DFT, which in a few left the potential's cell as it was.", "A label such as Ga1 counts that element's sites, in the structure's order.", "The formation energy is relative to α-Ga, O₂ molecules and N₂ molecules.", "Our list of phases has no other structure of this formula, so none was compared.", "The relaxed crystal is itself among the listed phases, one from the Materials Project.", "The gap in r²SCAN is typically 20 to 30% too narrow, by our tests."], "structure": {"cell": {"a": 5.839, "b": 5.844, "c": 19.328, "alpha": 81.85, "beta": 82.25, "gamma": 60.54}, "sites": [["Ga", "1a", 0, 0, 0], ["Ga", "1a", -0.0018, 0.4653, 0.0952], ["Ga", "1a", 0.0207, 0.4673, 0.5949], ["Ga", "1a", 0.0227, 0.9689, 0.5958], ["Ga", "1a", 0.1503, 0.1083, 0.7293], ["Ga", "1a", 0.2293, 0.1891, 0.445], ["Ga", "1a", 0.2593, 0.7222, 0.3456], ["Ga", "1a", 0.2604, 0.7155, 0.8485], ["Ga", "1a", 0.2692, 0.2385, 0.2572], ["Ga", "1a", 0.3805, 0.3048, 0.9654], ["Ga", "1a", 0.4899, 0.4445, 0.6968], ["Ga", "1a", 0.496, 0.4615, 0.0919], ["Ga", "1a", 0.4978, 0.9711, 0.0945], ["Ga", "1a", 0.5055, 0.9758, 0.597], ["Ga", "1a", 0.5192, 0.5084, 0.5071], ["Ga", "1a", 0.6283, 0.5954, 0.2251], ["Ga", "1a", 0.7354, 0.6796, 0.9376], ["Ga", "1a", 0.7533, 0.7159, 0.3429], ["Ga", "1a", 0.7587, 0.2227, 0.3461], ["Ga", "1a", 0.7598, 0.2131, 0.8466], ["Ga", "1a", 0.7837, 0.7469, 0.7548], ["Ga", "1a", 0.8919, 0.8405, 0.4742], ["Ga", "1a", 0.9719, 0.9363, 0.1892], ["O", "1a", 0.0603, 0.0178, 0.9047], ["O", "1a", 0.0597, 0.0239, 0.4084], ["O", "1a", 0.0611, 0.5563, 0.4058], ["O", "1a", 0.0905, 0.5324, 0.9136], ["O", "1a", 0.177, 0.6444, 0.0408], ["O", "1a", 0.1775, 0.1596, 0.0371], ["O", "1a", 0.302, 0.2826, 0.1547], ["O", "1a", 0.3171, 0.8058, 0.6611], ["O", "1a", 0.3219, 0.2774, 0.6625], ["O", "1a", 0.3357, 0.7665, 0.1555], ["O", "1a", 0.433, 0.8931, 0.7851], ["O", "1a", 0.4425, 0.4082, 0.2872], ["O", "1a", 0.4534, 0.4118, 0.7918], ["O", "1a", 0.5636, 0.5141, 0.9089], ["O", "1a", 0.5663, 0.5275, 0.4076], ["O", "1a", 0.583, 0.029, 0.9075], ["O", "1a", 0.5999, 0.0204, 0.4077], ["O", "1a", 0.6815, 0.6494, 0.0408], ["O", "1a", 0.6992, 0.6696, 0.5361], ["O", "1a", 0.7006, 0.1434, 0.537], ["O", "1a", 0.7992, 0.3005, 0.157], ["O", "1a", 0.8039, 0.7701, 0.1566], ["O", "1a", 0.8164, 0.7921, 0.6542], ["O", "1a", 0.848, 0.2752, 0.6586], ["O", "1a", 0.9337, 0.3931, 0.7836], ["O", "1a", 0.9391, 0.9038, 0.2881], ["O", "1a", 0.9578, 0.9129, 0.7849], ["N", "1a", 0.1641, 0.6742, 0.5386], ["N", "1a", 0.1979, 0.1568, 0.5427], ["N", "1a", 0.4472, 0.8796, 0.2871], ["N", "1a", 0.6424, 0.1693, 0.0359], ["N", "1a", 0.9123, 0.4132, 0.2873]], "relaxed_in": "r²SCAN", "before_relaxation": {"source": "a calculated one from the Alexandria database", "space_group": "P1", "cell": {"a": 5.918, "b": 5.925, "c": 19.596, "alpha": 81.88, "beta": 82.32, "gamma": 60.54}, "sites": [["Ga", "1a", 0, 0, 0], ["Ga", "1a", 0.0011, 0.4649, 0.0952], ["Ga", "1a", 0.0258, 0.468, 0.5944], ["Ga", "1a", 0.0279, 0.9694, 0.5954], ["Ga", "1a", 0.1553, 0.1101, 0.7291], ["Ga", "1a", 0.2333, 0.1897, 0.4454], ["Ga", "1a", 0.2634, 0.7225, 0.3454], ["Ga", "1a", 0.2649, 0.7158, 0.8484], ["Ga", "1a", 0.2711, 0.2376, 0.2576], ["Ga", "1a", 0.3825, 0.3029, 0.9653], ["Ga", "1a", 0.4956, 0.4454, 0.6969], ["Ga", "1a", 0.4985, 0.4615, 0.0915], ["Ga", "1a", 0.5004, 0.9715, 0.0945], ["Ga", "1a", 0.5101, 0.9766, 0.5967], ["Ga", "1a", 0.5214, 0.5102, 0.5069], ["Ga", "1a", 0.6312, 0.5958, 0.2253], ["Ga", "1a", 0.7401, 0.68, 0.9374], ["Ga", "1a", 0.7568, 0.7162, 0.3425], ["Ga", "1a", 0.7621, 0.2236, 0.3459], ["Ga", "1a", 0.7642, 0.2131, 0.8465], ["Ga", "1a", 0.7872, 0.7467, 0.7545], ["Ga", "1a", 0.8961, 0.8412, 0.474], ["Ga", "1a", 0.9751, 0.9364, 0.189], ["O", "1a", 0.0636, 0.0179, 0.9049], ["O", "1a", 0.064, 0.0248, 0.4084], ["O", "1a", 0.0651, 0.5568, 0.4057], ["O", "1a", 0.0948, 0.5318, 0.9133], ["O", "1a", 0.1784, 0.6448, 0.0408], ["O", "1a", 0.1791, 0.1593, 0.0368], ["O", "1a", 0.3045, 0.2821, 0.1548], ["O", "1a", 0.3221, 0.8064, 0.6608], ["O", "1a", 0.3271, 0.2787, 0.6623], ["O", "1a", 0.3391, 0.7664, 0.1554], ["O", "1a", 0.437, 0.894, 0.7849], ["O", "1a", 0.4451, 0.4078, 0.2871], ["O", "1a", 0.4578, 0.4118, 0.7917], ["O", "1a", 0.5683, 0.5142, 0.9087], ["O", "1a", 0.5696, 0.5285, 0.4075], ["O", "1a", 0.5865, 0.0285, 0.9075], ["O", "1a", 0.6043, 0.0208, 0.4076], ["O", "1a", 0.6844, 0.6491, 0.0408], ["O", "1a", 0.7029, 0.6701, 0.5358], ["O", "1a", 0.7043, 0.1451, 0.5368], ["O", "1a", 0.802, 0.3004, 0.1568], ["O", "1a", 0.8065, 0.7705, 0.1567], ["O", "1a", 0.8212, 0.7929, 0.6538], ["O", "1a", 0.8537, 0.2757, 0.6583], ["O", "1a", 0.9385, 0.3935, 0.7835], ["O", "1a", 0.9426, 0.904, 0.2878], ["O", "1a", 0.9617, 0.9128, 0.785], ["N", "1a", 0.1668, 0.6758, 0.5384], ["N", "1a", 0.2025, 0.1574, 0.5428], ["N", "1a", 0.4505, 0.8792, 0.2871], ["N", "1a", 0.6427, 0.1701, 0.0358], ["N", "1a", 0.9146, 0.4135, 0.2873]]}}, "values": {"formation_energy_eV_per_atom": -1.758, "energy_above_hull_meV_per_atom": 68, "cohesive_energy_eV_per_atom": 4.78, "band_gap_eV": 1.46, "gap_is_direct": true, "least_direct_gap_eV": 1.46, "density_g_per_cm3": 6.17, "volume_Å3_per_atom": 10.31, "magnetic_order": "none", "dimensions_of_bonding": 3, "is_polar": true, "nearest_neighbours_Å": {"Ga–O": 1.81, "Ga–N": 1.86}, "neighbours": {"Ga1 and Ga15": "3 O at 1.83 to 1.95 Å and 1 N at 1.86 to 1.90 Å [GaO₃N, with angles of 102 to 116°]", "Ga2, Ga5, Ga8 and Ga20": "6 O at 1.88 to 2.13 Å [GaO₆ octahedron, uneven bonds, angles 82 to 103°]", "Ga3, Ga4, Ga16 and Ga18": "2 N at 1.93 to 1.95 Å and 4 O at 2.01 to 2.10 Å [GaN₂O₄ octahedron, angles 83 to 98°]", "Ga6": "1 N at 1.86 Å and 3 O (1 at 1.93, 1 at 1.95 and 1 at 1.96 Å) [GaNO₃ tetrahedron, angles 106 to 113°]", "Ga7, Ga12, Ga13, Ga14, Ga19 and Ga22": "1 N at 1.91 to 1.94 Å and 5 O at 1.96 to 2.07 Å [GaNO₅ octahedron, angles 83 to 98°]", "Ga9": "2 N at 1.86 and 1.87 Å and 2 O at 1.91 and 1.96 Å [GaN₂O₂ tetrahedron, angles 105 to 115°]", "Ga10": "5 O at 1.87 to 2.35 Å and 1 N at 1.97 Å", "Ga11, Ga17 and Ga21": "4 O at 1.81 to 1.97 Å [GaO₄ tetrahedron, angles 104 to 116°]", "Ga23": "4 O (2 at 1.89, 1 at 1.90 and 1 at 1.91 Å) [GaO₄ tetrahedron]", "O1, O4, O11, O13, O16 and O25": "3 Ga at 1.81 to 2.01 Å", "O2, O3, O6, O7, O8, O9, O10, O12, O14, O15, O17, O19, O20, O21, O22, O23 and O27": "4 Ga at 1.87 to 2.11 Å", "O5": "4 Ga (3 at 1.91 to 1.96 and 1 at 2.35 Å)", "O18 and O26": "4 Ga at 1.89 to 2.04 Å", "O24": "4 Ga at 1.91 to 2.13 Å", "N1, N2, N3, N4 and N5": "4 Ga at 1.86 to 1.97 Å"}, "shortest_distances_of_other_pairs_Å": {"Ga–Ga": 2.76}, "lowest_mixture_of_other_formulas": [{"formula": "Ga2O3", "space_group": "C2/m", "share_of_atoms": 0.818, "formation_energy_eV_per_atom": -2.087, "structure_is_from": "the Materials Project"}, {"formula": "GaN", "space_group": "P6_3mc", "share_of_atoms": 0.182, "formation_energy_eV_per_atom": -0.653, "structure_is_from": "the Materials Project"}], "energy_above_that_mixture_meV_per_atom": 68}, "notes_on_the_results": {"notes": ["Through its 2 to 6 O and 0 to 2 N, each Ga shares edges with 0 to 6 Ga, and corners with 6 to 12 Ga (Ga–O/N–Ga 115 to 132°).", "No moments survive from a start with parallel spins.", "The band gap is direct, at Γ. The valence bands are as high at the zone-boundary point k = (0, 0, 0.5), to within 0.01 eV. Here k is in the reciprocal axes of the conventional cell."]}, "run_times": {"relaxation_and_ground_state": ["The learned potential PET-MAD, first guess at the structure, which DFT may not use (55 atoms): 23 s on 4 vCPUs (AMD EPYC).", "r²SCAN single point, 2 runs (55 atoms): 58 s (16 k-points, spin-polarised) and 1.9 min (84 k-points) on 16 vCPUs (Intel Xeon).", "r²SCAN relaxation (55 atoms, 16 k-points, 5 steps): 29 s on 16 vCPUs (Intel Xeon).", "r²SCAN single point with band energies, 2 runs (55 atoms, 16 k-points): 25 s (bands at 15 k-points) and 1.7 min (bands at 74 k-points) on 16 vCPUs (Intel Xeon).", "Together these used 89 vCPU-minutes."]}}